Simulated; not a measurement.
{"formula": "TiSnTe6", "space_group": "C2/m", "property": "orbital make-up of the electronic states", "method": {"name": "r²SCAN+rVV10, with Löwdin's projections of the states", "program": "our DFT code", "known_error": "In our tests on 61 crystals, our DFT code and VASP agreed within 0.05 eV on a centre and 1 point on a share nine times in ten, but another choice of orbitals often changes a share by 10 to 60% of itself, and typically moves a centre by 0.1 eV, or by 0.3 for an early metal's d and 0.7 for a metal's p."}, "notes": ["Our DFT code projects the states on free atoms' orbitals, made orthogonal by Löwdin's method, and our own script averages over energy, so counts and shares are approximate.", "A shell's centre is the mean energy of the middle 80% of its filled states, over all its element's atoms, and its marks are the means around their 10% and 90% points. Its count includes its share of the bonds, so a formally empty shell has one too.", "Energies are from the valence-band top, and states are counted down to −17 eV. A shell may have gaps between its marks, so its centre is a mean and needn't be a level. Weight in a distant band can pull a mark far out, and the centre too.", "The shares of the highest filled and the lowest empty state are means over any states that are degenerate with them. Those within 0.3 eV can differ, since a flatter band nearby can outweigh that state.", "The rest of the states lies in shells that aren't named, such as most elements' outer s, or in no orbital, as between the atoms. Most metals' empty p shells aren't projected on, so their neighbours' counts and shares take in part of that weight.", "These states are calculated without spin–orbit coupling, which would split Sn 5p and Te 5p."], "caution": "The crystal's structure or ground state is in some doubt; see the notes after the results.", "values": {"filled_shells": {"Ti 3d": {"electrons_per_atom": 2.9, "centre_eV": -1.9, "lower_mark_eV": -5.6, "upper_mark_eV": -0.7}, "Sn 5s": {"electrons_per_atom": 1.6, "centre_eV": -6.96, "lower_mark_eV": -10.7, "upper_mark_eV": -1.9}, "Sn 5p": {"electrons_per_atom": 2.2, "centre_eV": null, "lower_mark_eV": null, "upper_mark_eV": -1.5}, "Te 5s": {"electrons_per_atom": 1.9, "centre_eV": -11.2, "lower_mark_eV": -13.0, "upper_mark_eV": -6.9}, "Te 5p": {"electrons_per_atom": 4.2, "centre_eV": -2.85, "lower_mark_eV": -5.8, "upper_mark_eV": -0.9}}, "shares_within_0.3_eV_of_the_valence_band_top_percent": {"Te 5p": 75, "Ti 3d": 11, "Sn 5s": 5, "Te 5s": 4, "Sn 5p": 2, "the rest": 3}, "shares_within_0.3_eV_of_the_conduction_band_bottom_percent": {"Te 5p": 59, "Ti 3d": 27, "Sn 5p": 5, "Te 5s": 3, "Sn 5s": 3, "the rest": 4}, "shares_of_the_highest_filled_state_percent": {"Te 5p": 77, "Sn 5s": 7, "Te 5s": 6, "Ti 3d": 6, "Sn 5p": 1, "the rest": 3}, "shares_of_the_lowest_empty_state_percent": {"Te 5p": 62, "Ti 3d": 19, "Sn 5p": 7, "Sn 5s": 5, "Te 5s": 3, "the rest": 4}}, "structure": {"cell": {"a": 14.401, "b": 3.962, "c": 18.115, "beta": 105.63}, "sites": [["Ti", "4i", 0.2387, 0, 0.2513], ["Sn", "4i", 0.217, 0, 0.4012], ["Te", "4i", 0.0914, 0, 0.1118], ["Te", "4i", 0.1256, 0, 0.6645], ["Te", "4i", 0.1827, 0, 0.8264], ["Te", "4i", 0.3459, 0, 0.9827], ["Te", "4i", 0.3844, 0, 0.5361], ["Te", "4i", 0.4123, 0, 0.755]], "relaxed_in": "r²SCAN+rVV10", "starting_structure": "a calculated one from the Open Quantum Materials Database"}, "ground_state": {"method": "r²SCAN+rVV10", "program": "our DFT code", "energy_above_hull_meV_per_atom": 9, "magnetic_order": "none"}, "notes_on_the_results": {"notes": ["Part of Sn 5p lies far down, among the s bands, which pull its lower mark down to −11.3 eV, and can pull its centre too, which comes out at −4.07 eV, so neither is given as a value.", "The remaining notes are on the crystal's structure and ground state.", "In r²SCAN+rVV10, a gap as narrow as this crystal's is often half the real one, or less."]}, "run_times": {"this_property": ["Our DFT code, r²SCAN+rVV10 single point with density of states (16 atoms, 8×8×8 k-mesh, 15×15×15 k-mesh for the density of states): 5.8 min on 16 vCPUs (AMD EPYC)."]}}